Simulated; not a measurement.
{"formula": "PbTe", "space_group": "Fm-3m", "property": "surface energy and band edges", "of": {"face": "(2 1 0)", "termination": "half a plane of PbTe, with PbTe at 1.45 Å beneath it as cut"}, "method": {"name": "r²SCAN+rVV10 on a slab, with HSE06 for the band edges that are marked so", "program": "dft", "known_error": "In our tests on ten faces, ionisation energies were on average 0.4 eV off in HSE06 and 0.8 in r²SCAN, and up to 1.1 and 1.7 too low (MgO), and seven faces' affinities 0.3 and 0.4 eV off on average, and up to 0.9 and 1.2; the surface energy is untested."}, "notes": ["The cut leaves half of one plane on each side, and a face that ends in a whole plane can have very different values. The measurements needn't be of this ending.", "The cut breaks 12.7 Pb–Te (3.25 Å) bonds per nm², for the two new faces together.", "The slab is bare and stoichiometric. A learned potential (PET-OMat) chose its cut and starting positions, from which r²SCAN+rVV10 relaxed it, with its middle held. A reconstruction may have been missed.", "The remaining notes are on the crystal's structure and ground state.", "The ground state's two gaps alone don't show whether spin–orbit coupling has inverted the bands.", "Without spin–orbit coupling, the gap in r²SCAN+rVV10 of a compound of Pb, Bi or Po can be far wider than the real one, as it is in PbTe and Bi₂Te₃.", "With spin–orbit coupling a gap in r²SCAN+rVV10 is usually too narrow, unless the bands are inverted, so it needn't be nearer the real one than the gap without."], "caution": "Some of these results are doubtful; see the notes after them.", "values": {"surface_energy_J_per_m2": 0.46, "ionisation_energy_eV": 4.79, "electron_affinity_eV": 3.77, "ionisation_energy_hse06_eV": 4.86, "electron_affinity_hse06_eV": 3.71, "gap_at_face_eV": 1.02, "tensile_surface_stress_averaged_over_directions_N_per_m": 0.3, "outer_atoms_move_out_from_slab_middle_A": {"Te": 0.02, "Pb": -0.2}}, "measured": ["The measured electron affinity is 4.6 ± 0.3 eV, by photoemission (Spicer and Lapeyre, Physical Review, 1965).", "A measured value depends on the face, and on how clean and flat the surface was.", "Measured on PbTe (Fm-3m): electron affinity 4.7 eV.", "Measured on TePb (Fm-3m): electron affinity 4.6 eV (photoemission).", "Measured on PbTe (Fm-3m): ionisation energy 5 eV (photoemission threshold).", "Measured on PbTe (Fm-3m): ionisation energy 5 eV (sum of gap and electron affinity)."], "structure": {"cell": {"a": 6.491}, "sites": [["Pb", "4a", 0, 0, 0], ["Te", "4b", 0.5, 0.5, 0.5]], "relaxed_in": "r²SCAN+rVV10", "starting_structure": "a calculated one from the Materials Project", "slab": {"atoms": 60, "thickness_A": 21.8, "surface_cell": {"a": 6.49, "b": 14.51, "gamma": 90.0}}}, "ground_state": {"method": "r²SCAN+rVV10", "program": "dft", "energy_above_hull_meV_per_atom": 0, "magnetic_order": "none"}, "notes_on_the_results": {"notes": ["The final run, on a finer mesh than the relaxation's, leaves forces of up to 0.13 eV/Å, so the moves are rough.", "The values leave out spin–orbit coupling, which takes the crystal's gap from 1.02 to 0.09 eV, and can move both band edges. If it inverts the bands, the real face may have states that cross the gap.", "Another cut of this face gives 0.44 J/m².", "The remaining notes are on the crystal's structure and ground state.", "The crystal's relaxation moved far from the starting structure.", "The crystal's relaxation began in space group Pnma with 8 atoms in the primitive cell, and ended within 0.03 Å of the higher symmetry of space group Fm-3m."]}, "run_times": {"this_property": ["The learned potential PET-OMat, first guess at the structure, which DFT may not use (2 atoms): 11 s on 4 vCPUs (AMD EPYC).", "The learned potential PET-OMat, screening and relaxations of candidate slabs, 3 runs (at most 128 atoms): from 19 s (1 face) to 57 s (8 faces) on 16 vCPUs, summing to 1.9 min.", "r²SCAN+rVV10 relaxation in a fixed cell, 2 runs (16 k-points, cell with vacuum, 4 steps): 13 s (10 atoms) and 19 s (14 atoms) on 4 vCPUs (AMD EPYC).", "r²SCAN+rVV10 relaxation in a fixed cell, 8 runs (cell with vacuum): from 16 s (16 atoms, 12 k-points, 5 steps) to 64 s (60 atoms, 6 k-points, 4 steps) on 16 vCPUs, summing to 4.0 min.", "r²SCAN+rVV10 single point, 12 runs: from 5 s (2 atoms, 200 k-points) to 24 s (22 atoms, 4 k-points, cell with vacuum) on 4 vCPUs (AMD EPYC), summing to 2.8 min.", "r²SCAN+rVV10 single point, 7 runs (cell with vacuum): from 12 s (24 atoms, 15 k-points) to 56 s (60 atoms, 8 k-points) on 16 vCPUs (AMD EPYC), summing to 2.7 min.", "r²SCAN+rVV10 single point with band energies, 5 runs (cell with vacuum): from 10 s (14 atoms, 25 k-points, bands at 17 k-points) to 1.7 min (60 atoms, 8 k-points, bands at 14 k-points) on 16 vCPUs (AMD EPYC), summing to 3.4 min.", "r²SCAN+rVV10 single point with band energies, 2 runs (2 atoms, bands at 1 k-point): 4 s (5×5×5 k-mesh) and 5 s (6×6×6 k-mesh) on 4 vCPUs (AMD EPYC).", "HSE06 single point with band energies (2 atoms, 6×6×6 k-mesh, bands at 1 k-point): 5 s on 16 vCPUs (Intel Xeon).", "HSE06 single point, 4 runs (cell with vacuum): from 30 s (10 atoms, 9 k-points) to 6.3 min (22 atoms, 4 k-points) on 16 vCPUs (AMD EPYC), summing to 13 min.", "HSE06 single point (44 atoms, 2 k-points, cell with vacuum): 9.6 min on 32 vCPUs (AMD EPYC).", "Together these used 12 vCPU-hours.", "These runs were for 5 cuts of its faces together."]}}